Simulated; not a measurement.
{"step": "Si–H + HF → Si–F + H₂", "site": "a dangling bond on Si, backed by three Si (a centre of the Pb family)", "place": "0.7 Å into the Si₀.₇₅Ge₀.₂₅ from interface 2, strained Si₀.₇₅Ge₀.₂₅(110) under SiO₂", "stack": "SiO₂ on strained Si₀.₇₅Ge₀.₂₅(110)", "series": ["a molecule that takes the H off one passivated site (at H124, a dangling bond on Si, backed by three Si (a centre of the Pb family)) in a stack of SiO₂ on strained Si₀.₇₅Ge₀.₂₅(110), by the molecule", "the step X–H + HF → X–F + H₂ (X is the site's own atom), at the dangling bonds in a stack of SiO₂ on strained Si₀.₇₅Ge₀.₂₅(110)"], "model": "The clean cell has 231 atoms and is 10.9 × 11.5 Å in the plane. It repeats 19 Å of Si₀.₇₅Ge₀.₂₅ and 12 Å of amorphous SiO₂, with no vacuum. In the plane the Si₀.₇₅Ge₀.₂₅ has r²SCAN's lattice constant of Si (a = 5.444 Å). The alloy has its share of Ge in each plane, at random, but its atoms that bond to the film's anions are all Si, and so are those that bear H. Its band edges are those of a 16-atom cell, which in r²SCAN lay within 0.06 eV (about 10% of the gap) of the mean of six random 64-atom ones. The film is one small, fully bonded network of about 2.3 g/cm³, which stands in for the glass. The channel's atoms with one, two and three bonds to O number 10, 1 and 0 at interface 1, and 10, 0 and 0 at interface 2. The cell has the bonds of a model of SiO₂ on Si(110). That is one of 48 networks that were annealed by switching bonds under a model of springs, with six H atoms on chosen sorts of site. The learned potential PET-MAD relaxed the lowest, and r²SCAN chose among eight for a low energy, a clean gap, a small field in the channel and a usual density. The cell was aged until 47 anneals and pushes with PET-MAD proposed nothing that r²SCAN put 0.01 eV lower. r²SCAN then relaxed its atoms and its period. A real interface has many local structures, and this is only one.", "method": "Plane-wave PAW DFT in our DFT code, with waves that fade out about a cutoff of 510 eV and end at 561, the one k-point (¼, ¼, ¼) and 0.01 eV of Gaussian smearing. A model of springs sketched routes for this step, with its possible partners and the sides from which they meet. A learned potential followed those, and proposed 2 routes. The meta-GGA r²SCAN took a single point at each one's top, and relaxed the ends of each, with all atoms free in a fixed lattice. It ran a climbing-image nudged elastic band of five inner images on 1 of them. The screened hybrid HSE06 then relaxed that route's ends and band again. The values in the double range-separated hybrid HISS are single points on HSE06's structures. The values in r²SCAN+rVV10 and the GGA RPBE are single points on r²SCAN's structures. The periodic images of each stage's fitted dipole are removed by this study's own model of layered dielectrics. Every functional's start, top and end were solved with a search for lower electronic states. This is one step at one site of one model, and another mechanism can be lower. The energies have no vibrations, tunnelling or temperature.", "known_errors": "Against 10 measured activation energies of H₂'s reaction with dangling bonds and of the H's loss, with zero-point terms, HSE06 was 0.35 eV off on average (16% of their size). That missed our marks, but beat predicting no change between like cases. The others' mean misses were: HISS 0.36 eV (17%), r²SCAN 0.39 eV (18%). At the Si and Ge of a channel, its barriers counted from H₂ in the gas were on average 0.33 eV too low (21%), and its energies to free an H atom 0.48 eV too high (18%). Some of the measured barriers count from H₂ dissolved in the oxide, which could move that first error by 0.1 eV (6%) either way. Those are all in Si, SiGe, SiC or SiO₂, and no other material's, passivant's or step's energy was checked. In 162 cases drawn at random, a wider search from another seed found a top over 0.1 eV lower in r²SCAN for 11, by up to 1.05 eV (65% of its barrier). In 124 cases, VASP's r²SCAN barrier on the same structures differed by 0.01 eV on average (0.9%). A site alone was relaxed once from the clean stack's structure, with no search for lower forms. ", "notes": ["In HSE06 and r²SCAN the program warned that an end may lie above its minimum, which would make the barrier from it too low.", "In HSE06 the path dips at least 0.07 eV under its start on that side of the top, so the barrier from that dip is higher.", "In r²SCAN another route's end, with the products placed otherwise, lies 0.68 eV under this one's, so the barrier from there is that much higher."], "conventions": "The reaction energy is the end's less the start's. Each is this route's own local minimum, with the reactants or the products side by side, and their lowest form can lie well under it. Atoms keep their numbers in the clean stack, but for added ones and the site's own H, which follow those, and z runs across the layers. Each near atom is given in one periodic image, so a bond may cross the cell's edge. An IAO charge is an atom's charge in our DFT code's intrinsic atomic orbitals.", "bonds_in_HSE06": {"broken": ["Si8–H232", "F233–H234"], "formed": ["Si8–F233", "H232–H234"]}, "barrier_eV": {"HSE06": 1.42, "HISS": 1.55, "r²SCAN": 1.31, "r²SCAN+rVV10": 1.31, "RPBE": 1.16}, "reverse_barrier_eV": {"HSE06": 1.3, "HISS": 1.37, "r²SCAN": 1.22, "r²SCAN+rVV10": 1.21, "RPBE": 1.26}, "reaction_energy_eV": {"HSE06": 0.12, "HISS": 0.17, "r²SCAN": 0.09, "r²SCAN+rVV10": 0.1, "RPBE": -0.1}, "eV over the neutral passivated site alone and HF in the gas": {"start": {"HSE06": 0.67, "HISS": 0.59, "r²SCAN": 0.48, "r²SCAN+rVV10": 0.32, "RPBE": 1.23}, "top": {"HSE06": 2.09, "HISS": 2.14, "r²SCAN": 1.8, "r²SCAN+rVV10": 1.63, "RPBE": 2.39}, "end": {"HSE06": 0.8, "HISS": 0.77, "r²SCAN": 0.58, "r²SCAN+rVV10": 0.42, "RPBE": 1.13}}, "eV over the neutral passivated site alone and H₂ in the gas": {"start": {"HSE06": 1.25, "HISS": 1.21, "r²SCAN": 1.29, "r²SCAN+rVV10": 1.18, "RPBE": 1.74}, "top": {"HSE06": 2.67, "HISS": 2.76, "r²SCAN": 2.6, "r²SCAN+rVV10": 2.5, "RPBE": 2.91}, "end": {"HSE06": 1.38, "HISS": 1.39, "r²SCAN": 1.38, "r²SCAN+rVV10": 1.29, "RPBE": 1.65}}, "reaction_energy_between_the_separated_parts_eV": {"HSE06": -0.58, "HISS": -0.62, "r²SCAN": -0.81, "r²SCAN+rVV10": -0.86, "RPBE": -0.51}, "agreement_of_the_functionals": {"spread_of_the_barrier": "0.39 eV, or 27% of HSE06's barrier", "all_give_the_reaction_energy_one_sign": false}, "paths": {"HSE06": {"distance_along_it_angstrom": [0.0, 2.07, 3.78, 5.65, 6.93, 9.12, 11.52], "uncorrected_energy_eV": [0.0, -0.07, 0.06, 0.17, 0.22, 1.42, 0.12], "lengths_angstrom": {"Si8–H232": [1.48, 1.48, 1.48, 1.48, 1.48, 1.66, 2.25], "Si8–F233": [3.49, 3.62, 4.03, 3.66, 3.39, 2.08, 1.62], "H232–H234": [2.33, 2.45, 1.73, 1.58, 1.63, 0.93, 0.75], "F233–H234": [0.95, 0.95, 0.93, 0.93, 0.93, 1.22, 2.04]}}, "r²SCAN": {"distance_along_it_angstrom": [0.0, 1.73, 3.25, 4.42, 6.22, 8.33, 10.79], "uncorrected_energy_eV": [0.0, 0.06, 0.05, 0.12, 0.22, 1.31, 0.09], "lengths_angstrom": {"Si8–H232": [1.48, 1.48, 1.48, 1.48, 1.49, 1.67, 2.24], "Si8–F233": [3.47, 3.64, 3.99, 3.75, 3.39, 2.14, 1.62], "H232–H234": [2.31, 2.19, 1.63, 1.44, 1.44, 0.9, 0.74], "F233–H234": [0.96, 0.93, 0.93, 0.94, 0.94, 1.28, 2.03]}}}, "hydrogen's_vibrations_in_r²SCAN": {"moving_atoms_with_all_others_held": ["H232", "H234"], "harmonic_modes_per_cm": {"start": [632, 649, 718, 970, 2230, 3195], "top": ["580i", 429, 965, 1151, 1596, 2373], "end": [405, 547, 660, 684, 914, 4270]}, "zero_point_energy_to_add_eV": {"barrier": {"H": -0.116, "D": -0.082}, "reverse_barrier": {"H": -0.06, "D": -0.042}, "reaction_energy": {"H": -0.057, "D": -0.04}}}, "rates": {"about": "Estimates as (kT/h) exp(−barrier/kT), with any zero-point term above, and with no entropy or tunnelling. They are for atoms that already lie as at that end, so the supply of a reactant isn't in them. A barrier under 0.15 eV has none, nor has a path with no top between its ends, or an end that is held or that lies over a dip. The isotope ratio is from the harmonic partition functions of the modes above. An error of 0.1 eV is a factor of 18 at 125 °C, and of 6 at 400 °C.", "forward at 125 °C": {"log10_per_second": {"HSE06": -3.6, "HISS": -5.2, "r²SCAN": -2.2, "r²SCAN+rVV10": -2.2, "RPBE": -0.3}, "spread_in_decades": 4.9, "rate_over_that_with_D_for_every_moving_H": 3.0}, "forward at 400 °C": {"log10_per_second": {"HSE06": 3.4, "HISS": 2.4, "r²SCAN": 4.2, "r²SCAN+rVV10": 4.2, "RPBE": 5.3}, "spread_in_decades": 2.9, "rate_over_that_with_D_for_every_moving_H": 2.1}, "reverse at 125 °C": {"log10_per_second": {"HSE06": -2.8, "HISS": -3.7, "r²SCAN": -1.8, "r²SCAN+rVV10": -1.6, "RPBE": -2.3}, "spread_in_decades": 2.1, "rate_over_that_with_D_for_every_moving_H": 2.3}, "reverse at 400 °C": {"log10_per_second": {"HSE06": 3.9, "HISS": 3.3, "r²SCAN": 4.5, "r²SCAN+rVV10": 4.5, "RPBE": 4.2}, "spread_in_decades": 1.2, "rate_over_that_with_D_for_every_moving_H": 2.0}}, "electrons_in_HSE06": {"gap of Si₀.₇₅Ge₀.₂₅, eV": 0.9, "start": {"iao_charges": {"H232": -0.04, "F233": -0.47, "H234": 0.44, "Si8": -0.02}}, "top": {"iao_charges": {"H232": -0.1, "F233": -0.55, "H234": 0.31, "Si8": 0.29}}, "end": {"iao_charges": {"H232": -0.05, "F233": -0.54, "H234": 0.07, "Si8": 0.53}}}, "ends_in_HSE06": {"start": [{"atom": "H232", "bonds_angstrom": {"Si8": 1.478}}, {"atom": "F233", "bonds_angstrom": {"H234": 0.951}}, {"atom": "H234", "bonds_angstrom": {"F233": 0.951}}, {"atom": "Si8", "bonds_angstrom": {"H232": 1.478, "Si19": 2.334, "Si4": 2.34, "Si9": 2.352}, "bond_angles_degrees": [104.6, 107.2, 107.9, 109.6, 110.7, 116.2]}], "end": [{"atom": "H232", "bonds_angstrom": {"H234": 0.746}}, {"atom": "F233", "bonds_angstrom": {"Si8": 1.617}}, {"atom": "H234", "bonds_angstrom": {"H232": 0.746}}, {"atom": "Si8", "bonds_angstrom": {"F233": 1.617, "Si4": 2.315, "Si9": 2.372, "Si19": 2.381}, "bond_angles_degrees": [98.8, 109.0, 109.2, 109.5, 110.3, 119.4]}]}, "near_atoms_in_HSE06_angstrom": {"start": {"H234": [-1.08, 0.08, -1.86], "H232": [-0.12, 0.07, 0.26], "F233": [-0.15, 0.21, -2.01], "Si8": [-1.13, 0.04, 1.33], "O219": [1.74, 1.9, 0.08], "O200": [1.73, -1.8, 0.07], "O169": [0.02, -2.24, -1.94], "O192": [-2.61, 0.0, -1.62], "Si144": [1.02, -2.92, -0.87], "Si135": [1.1, 3.12, -0.76], "Si19": [0.11, 0.07, 3.31], "O196": [0.11, 2.67, -1.93], "Si9": [-2.39, -1.94, 1.17], "Si4": [-2.34, 2.04, 1.25], "Si12": [2.78, -1.82, 1.34], "O174": [0.09, -3.88, 0.04], "Si147": [0.38, -1.58, -3.4], "O216": [-3.05, 2.21, -0.24], "O173": [0.23, 4.03, 0.25], "Si152": [-3.18, 1.54, -1.7], "O208": [1.79, -0.85, -3.28], "O184": [-3.22, -2.11, -0.25], "Ge20": [1.51, -1.85, 3.33], "Si146": [-3.4, -1.44, -1.7], "Si7": [-1.03, -3.85, 1.26], "O211": [-2.31, 2.27, -2.82], "O215": [-0.68, -0.74, -4.3], "Si151": [-1.07, 3.31, -2.8], "O187": [-2.79, -2.25, -2.93], "Si18": [0.14, -3.8, 3.28]}, "top, those over 0.1 Å from the start": {"H234": [0.0, 0.0, 0.0], "H232": [0.13, -0.66, 0.65], "F233": [-0.63, 0.97, -0.4], "O219": [1.87, 1.78, -0.01], "O200": [1.9, -1.79, 0.06], "O169": [0.17, -1.88, -1.88], "O192": [-2.67, -0.14, -1.55], "Si144": [1.08, -2.8, -0.9], "Si135": [1.12, 2.95, -0.85], "O196": [0.28, 2.54, -2.15], "Si12": [2.88, -1.84, 1.39], "O174": [0.07, -3.74, -0.05], "Si147": [0.36, -1.45, -3.44], "O216": [-3.15, 2.13, -0.25], "O173": [0.21, 3.81, 0.17], "Si152": [-3.16, 1.39, -1.69], "O208": [1.59, -0.45, -3.51], "O184": [-3.31, -2.22, -0.17], "Si146": [-3.44, -1.55, -1.64], "O211": [-2.25, 2.11, -2.81], "O215": [-0.85, -0.7, -4.21], "Si151": [-1.04, 3.16, -2.83], "O187": [-2.78, -2.42, -2.81]}, "end, those over 0.1 Å from the start": {"H234": [0.44, -1.4, 0.86], "H232": [0.0, -1.75, 1.35], "F233": [-0.34, 0.29, 0.02], "Si8": [-1.28, 0.1, 1.32], "O219": [1.86, 1.81, 0.04], "O200": [2.04, -1.82, -0.07], "O169": [0.17, -1.92, -1.91], "O192": [-2.67, -0.09, -1.56], "Si144": [1.1, -2.82, -0.94], "Si135": [1.1, 2.95, -0.81], "O196": [0.09, 2.39, -1.94], "Si4": [-2.46, 2.09, 1.2], "Si12": [2.91, -1.84, 1.34], "O174": [0.1, -3.74, -0.06], "Si147": [0.36, -1.45, -3.46], "O173": [0.24, 3.87, 0.2], "Si152": [-3.19, 1.44, -1.74], "O208": [1.58, -0.43, -3.52], "O184": [-3.34, -2.18, -0.19], "O211": [-2.32, 2.14, -2.89], "O215": [-0.86, -0.7, -4.22], "Si151": [-1.06, 3.14, -2.79], "O187": [-2.79, -2.38, -2.83]}}, "run_times": ["r²SCAN relaxation in our DFT code (231 atoms): 51 s on 16 vCPUs (AMD EPYC).", "r²SCAN single point with a search for lower states in our DFT code, 5 runs (231 to 233 atoms): 147 to 276 s each on 16 vCPUs (AMD EPYC, Intel Xeon).", "sketches of the reaction's routes from a model of springs: 3 s on 2 vCPUs (AMD EPYC).", "searches for saddles and their ends with a learned potential, and not DFT (233 atoms): 146 s on one shared H100.", "r²SCAN single point in our DFT code, 2 runs (233 atoms): 40 to 47 s each on 16 vCPUs (AMD EPYC).", "r²SCAN relaxation of a reaction's end in our DFT code, 5 runs (231 to 233 atoms): 82 to 618 s each on 16 vCPUs (AMD EPYC, Intel Xeon).", "r²SCAN elastic band in our DFT code (233 atoms): 2,075 s on 16 vCPUs (Intel Xeon).", "HSE06 relaxation in our DFT code (231 atoms): 279 s on 16 vCPUs (AMD EPYC).", "HSE06 single point with a search for lower states in our DFT code (231 atoms): 31 s on one H200.", "HSE06 relaxation of a reaction's end in our DFT code, 3 runs (231 to 233 atoms): 395 to 604 s each on 16 vCPUs (AMD EPYC, Intel Xeon).", "HSE06 elastic band in our DFT code (233 atoms): 9,456 s on 32 vCPUs (Intel Xeon).", "HSE06 single point with a search for lower states in our DFT code, 4 runs (231 to 233 atoms): 564 to 853 s each on 32 vCPUs (AMD EPYC, Intel Xeon).", "HISS single point with a search for lower states in our DFT code, 4 runs (231 to 233 atoms): 633 to 1,754 s each on 32 vCPUs (AMD EPYC, Intel Xeon).", "HISS single point with a search for lower states in our DFT code (231 atoms): 48 s on one H200.", "RPBE single point with a search for lower states in our DFT code, 5 runs (231 to 233 atoms): 116 to 307 s each on 16 vCPUs (AMD EPYC, Intel Xeon).", "r²SCAN+rVV10 single point with a search for lower states in our DFT code, 5 runs (231 to 233 atoms): 125 to 398 s each on 16 vCPUs (AMD EPYC, Intel Xeon).", "r²SCAN displacements of hydrogen in our DFT code, 3 runs (233 atoms): 332 to 592 s each on 16 vCPUs (AMD EPYC, Intel Xeon)."]}